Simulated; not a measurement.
{"formula": "Sr2Cu12Zn5", "space_group": "R-3m", "property": "Bader charges", "method": {"name": "r²SCAN, with Bader's analysis of the density", "program": "our DFT code", "known_error": "In our tests on over 100 crystals, our DFT code's and VASP's mean charges of an element differed by 0.01 e in the median, and by about 0.3 e at most, in perchlorates, where our DFT code's match a calculation with all the electrons."}, "notes": ["Sites are numbered by element in the order of the structure's list, and are given only where an element's atoms differ by 0.05 e or more.", "A Bader charge is not an oxidation state: in a salt it's usually smaller, and in an alloy it also counts how the atoms share the space.", "Our own script averages the atoms' charges, and gives any maximum of the density on a bond between two like atoms of a non-metal or metalloid to those atoms.", "Electrons between the atoms, as in an electride, count as an atom's unless the density has a maximum there."], "values": {"mean_charges_e": {"Sr": 1.35, "Cu": -0.25, "Zn": 0.05}, "charges_of_unlike_sites_e": {"Cu1": -0.22, "Cu2": -0.27, "Zn1": 0.09, "Zn2": 0.02}, "mean_basin_volumes_Å3": {"Sr": 17.3, "Cu": 14.9, "Zn": 13.5}}, "structure": {"cell": {"a": 8.753, "c": 12.673}, "sites": [["Sr", "6c", 0, 0, 0.3509], ["Cu", "18f", 0.2909, 0, 0], ["Cu", "18h", 0.1623, 0.8377, 0.1763], ["Zn", "6c", 0, 0, 0.0974], ["Zn", "9d", 0.5, 0, 0.5]], "relaxed_in": "r²SCAN", "starting_structure": "a calculated one from the Alexandria database"}, "ground_state": {"method": "r²SCAN", "program": "our DFT code", "energy_above_hull_meV_per_atom": 48, "magnetic_order": "none"}, "run_times": {"this_property": ["Our DFT code, r²SCAN single point with Bader charges (19 atoms, 400 k-points): 29 s on 16 vCPUs (Intel Xeon)."]}}